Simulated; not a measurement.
{"formula": "In2UMoO8", "space_group": "Cmmm", "property": "band gap", "method": {"name": "HSE06, without phonons or spin–orbit coupling", "program": "dft", "known_error": "In our one test on a magnet of a 4d or 5d metal HSE06's gap was about 2 eV wider than the measured one, and in 44 magnetic insulators of 3d metals it missed by 0.7 eV on average."}, "notes": ["Whether the gap is direct is judged in the zone of the magnetic cell, which is twice as large as the crystal's primitive cell and folds its bands.", "Spin–orbit coupling, which is left out, may narrow this gap, as it does those of UO₃'s forms by 0.4 to 1.0 eV (Wei et al., 2025).", "Without it, HSE06's gaps for four of those are 0.3 to 1.3 eV wider than the measured ones.", "An atomic sphere holds only a third to three quarters of a 4d or 5d ion's spin.", "The remaining notes are on the crystal's structure and ground state.", "The gap in r²SCAN+U may be too narrow, but a U on Mo or W can also open a gap in a crystal that is really a metal.", "r²SCAN+U can choose the wrong magnetic order, or give one to a crystal that really has none."], "caution": "Some of these results are doubtful; see the notes after them.", "values": {"band_gap_eV": 1.23, "gap_type": "indirect", "least_direct_gap_eV": 1.28, "band_gap_with_spin_orbit_eV": null, "sizes_of_the_largest_moments_within_atomic_spheres_μB": {"Mo": 1.04}}, "structure": {"cell": {"a": 6.807, "b": 7.002, "c": 6.566}, "sites": [["In", "4k", 0, 0, 0.2594], ["U", "2b", 0.5, 0, 0], ["Mo", "2c", 0.5, 0, 0.5], ["O", "4g", 0.198, 0, 0], ["O", "4h", 0.2103, 0, 0.5], ["O", "8n", 0, 0.3127, 0.251]], "relaxed_in": "r²SCAN+U (U = 1 eV on uranium and 2.7 eV on Mo)", "starting_structure": "a calculated one from the Alexandria database"}, "ground_state": {"method": "r²SCAN+U", "program": "dft", "energy_above_hull_meV_per_atom": 57, "band_gap_eV": 0.63, "band_gap_with_spin_orbit_eV": 0.52, "magnetic_order": "antiferromagnetic"}, "notes_on_the_results": {"notes": ["HSE06 can hold up moments and open a false gap in a compound of a 4d or 5d metal that is really a metal, as many ruthenates and molybdates are.", "HSE06 with spin–orbit coupling isn't set up here for magnets. The change that the coupling makes in r²SCAN+U would leave a gap of 1.12 eV, but what it does to this partly filled shell there needn't hold in HSE06."]}, "run_times": {"this_property": ["HSE06 single point with band energies (24 atoms, 30 k-points, bands at 6 k-points, spin-polarised): 12 min on 16 vCPUs (Intel Xeon)."]}}